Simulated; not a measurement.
{"step": "ScCl2* → ScCl* + Cl*", "face": "Al₃Sc(111)", "about": "Part of a network of reactions for the thermal atomic layer deposition of Al3Sc on itself. The slab was cut from the crystal at rev-vdW-DF2's lattice (a = 4.094 Å), and is 7.3 Å thick, with its lowest 50% of atoms held and Al and Sc outermost. In rev-vdW-DF2 it had the lowest surface energy of 9 endings of 5 low-index faces that aren't polar, each in its smallest cell, at chemical potentials midway between those of the film's equilibria with its two neighbouring solids. In rev-vdW-DF2's tests of this slab with Cl, CO and an adatom, a finer k-mesh than the energies' moved an energy of adsorption by up to 0.03 eV (2.3%), a wider cell (where the site was the same) by 0.04 eV (2.8%), and more held layers by 0.11 eV (7.6%), where the percentages are of those energies' mean size.", "method": "Plane-wave PAW DFT in our DFT code. rev-vdW-DF2 made the structures and vibrations, from starts that learned potentials proposed, and r²SCAN+rVV10, optB88-vdW and RPBE are single points on those structures. optB88-vdW is close kin to rev-vdW-DF2, so their agreement shows little, and RPBE has no dispersion, so it binds large fragments too weakly. A star marks what is adsorbed. Each fragment is alone in its cell on a clean face, where a film that grows is crowded and rough. Energies are electronic, with no zero-point energy unless they say so. The slab is Al48Sc16, with its lowest 32 atoms held, in a cell of 1.16 nm² by 25 Å, with a dipole correction. Its k-mesh is 2×2 shifted for structures and 3×3 shifted for energies, which are extrapolated from a Gaussian smearing of 0.2 eV. Each energy had a search for lower electronic states. rev-vdW-DF2's also tested for a magnet, and the other methods have spin only where it found one. Wavenumbers are with the slab held still, so by the reduced mass the stretch of a bond to one of its atoms is too low, by up to about half where that atom is much the lighter. Reactants and products are each at their lowest found, and apart, from runs that aren't among those timed here. Atoms count as bonded within 1.22 times the sum of their covalent radii plus 0.1 Å, and hollows of different stacking aren't told apart.", "search": "The learned potential PET-MAD began 18 scans and 40 guesses with the bonds half made, and refined the lowest, which it also tried at 24 other places. Another learned potential climbed from 32 copies of the lowest tops. DFT tried 4 of the lowest paths, and a lower one may exist. Moves between sites and conformers are taken to be faster than the step. One calculator jumped between all these structures, which is the likely cause of any warning on its trajectory's energy.", "known_errors": ["Against 15 barriers of small molecules on Ru, Rh, Ir and NiAl, derived from measurements (three are those of functionals that match molecular beams, one of them RPBE), the mean absolute error was 0.41 eV (46% of the mean size) in rev-vdW-DF2, 0.50 (55%) in r²SCAN+rVV10, 0.35 (39%) in optB88-vdW and 0.16 (18%) in RPBE. On average rev-vdW-DF2 put the 7 from the gas 0.56 eV (77%) too low, the 5 splittings on the surface 0.29 eV (31%) too low and the 3 recombinations 0.28 eV (22%) too high. In rev-vdW-DF2, 29 differences between them of over 0.2 eV (0.87 on average) were 58% off, and 86% had the right sign. So rev-vdW-DF2 missed our pass mark (0.2 eV and 25%, with differences under 50% off and 85% right in sign). RPBE met it. Trends between faces are barely tested. No measured case had a halogen, a precursor or a large ligand, or was on Mo or a silicide.", "In all 26 whole reactions that were checked against tabulated enthalpies (of metal halides, carbonyls and RuO₄), all four methods put the way from the gaseous precursor to the film too far uphill, by a mean 1.6 to 1.9 eV a molecule (47% to 57% of the mean size). Their spread doesn't show this error, and how it's shared among the steps is unknown.", "A random 162 steps were searched again on PET-MAD alone, about three times as hard and from another seed. In rev-vdW-DF2 its top was over 0.1 eV lower (about 14% of a typical barrier) in 24, and that much higher in 11. Only 10 of the lower ones were converged saddles that lead to the products, and those were at most 0.5 eV lower.", "As a test of the program alone, VASP made r²SCAN+rVV10 single points on the same structures for 1099 steps of smaller fragments without spin. Its barriers differed from our DFT code's by a mean 0.004 eV (0.6% of their mean size), and by at most 0.03."], "outcome": "The top is a saddle that was converged on DFT's forces, with a negative curvature along its mode. DFT relaxations from its two sides gave the structures before and after it. Those could stop at 0.05 eV/Å, so either may be a shelf and no true minimum.", "top_above_the_reactants_eV": {"rev-vdW-DF2": 0.86, "r²SCAN+rVV10": 0.93, "optB88-vdW": 0.88, "RPBE": 0.9, "range": "0.07 eV, 8% of their mean size (0.07 eV without RPBE)"}, "reaction_energy_eV": {"rev-vdW-DF2": 0.86, "r²SCAN+rVV10": 0.91, "optB88-vdW": 0.89, "RPBE": 0.91, "range": "0.05 eV, 6% of their mean size (0.05 eV without RPBE)", "signs": "agree"}, "rates": {"about": "By transition-state theory, at kT/h over the highest in free energy of the top and the two sides, with no tunnelling, diffusion or count of equivalent paths. Where two fragments meet, a constant is per site, and is to be multiplied by both coverages. The adsorbate's atoms vibrate harmonically on a rigid slab, with imaginary modes and those under 50 cm⁻¹ raised to that, which understates the entropy of what is loosely bound.", "°C": [200, 300, 400], "forward": {"rev-vdW-DF2_zero_point_change_to_the_top_eV": -0.01, "rev-vdW-DF2_prefactor_over_the_top_at_300_°C_per_s": "3.4e+12", "log10_rate_constant_per_s": {"rev-vdW-DF2": [3.5, 5.1, 6.2], "r²SCAN+rVV10": [2.8, 4.5, 5.7], "optB88-vdW": [3.2, 4.9, 6.0], "RPBE": [3.0, 4.7, 5.9], "range": [0.7, 0.6, 0.5], "range_without_RPBE": [0.7, 0.6, 0.5]}}, "backward": {"rev-vdW-DF2_zero_point_change_to_the_top_eV": -0.01, "rev-vdW-DF2_prefactor_over_the_top_at_300_°C_per_s": "2.2e+12", "log10_rate_constant_per_s": {"rev-vdW-DF2": [12.4, 12.4, 12.4], "r²SCAN+rVV10": [12.2, 12.2, 12.2], "optB88-vdW": [12.5, 12.5, 12.5], "RPBE": [12.5, 12.5, 12.5], "range": [0.3, 0.3, 0.3], "range_without_RPBE": [0.3, 0.3, 0.3]}}}, "in_rev-vdW-DF2": {"apart": {"ScCl2*": "Sc to 3 Al and 2 Sc; Cl to 1 Sc (×2)", "ScCl*": "Sc to 3 Al and 1 Sc; Cl to 1 Sc", "Cl*": "Cl to 1 Al and 1 Sc"}, "along_the_path": {"before": {"eV_against_the_top_on_the_structures_mesh": -0.88, "parting_Sc1–Cl2_Å": 2.45, "bonded": "Sc to 3 Al and 2 Sc; Cl to 1 Sc (×2)"}, "top": {"eV_against_the_top_on_the_structures_mesh": 0.0, "parting_Sc1–Cl2_Å": 3.76, "bonded": "Sc to 3 Al and 1 Sc; Cl to 1 Al and 1 Sc; Cl to 1 Sc"}, "after": {"eV_against_the_top_on_the_structures_mesh": -0.01, "parting_Sc1–Cl2_Å": 4.23, "bonded": "Sc to 3 Al and 1 Sc; Cl to 1 Al and 1 Sc; Cl to 1 Sc"}}, "at_the_top": {"bonds_to_the_slab_Å": {"Sc1–Al(s)": [2.71, 2.75, 2.89], "Sc1–Sc(s)": [3.49], "Cl2–Sc(s)": [2.52], "Cl2–Al(s)": [2.59], "Cl3–Sc(s)": [2.67]}, "own_bonds_Å": {"Sc1–Cl3": 2.41}, "bader_charge_e": -0.31, "bader_charges_e": {"Sc1": 1.23, "Cl2": -0.81, "Cl3": -0.73}, "work_function_eV": {"clean": 4.43, "with_it": 4.13}, "d_band_centre_of_the_bonded_atoms_when_clean_eV": 1.95, "largest_move_of_a_slab_atom_Å": 0.3, "wavenumbers_cm-1": "46i 64 79 84 130 134 209 219 308", "structure_Å": "Sc1 0.00 0.00 1.90; Cl2 -1.68 3.36 2.05; Cl3 1.96 -1.18 2.66; Sc(s) 2.56 -1.52 0.08; Al(s) -0.31 -1.77 -0.19; Al(s) -1.76 0.85 -0.22; Al(s) 1.31 1.05 -0.23; Sc(s) -0.28 3.40 -0.04; Al(s) -3.25 3.36 -0.02"}}, "run_times": ["a search for a fragment's poses with the learned potential PET-MAD (67 atoms): 365 s on 16 vCPUs (AMD EPYC).", "a search for a step's saddles with the learned potential PET-MAD (67 atoms): 404 s on 16 vCPUs (AMD EPYC).", "rev-vdW-DF2 search for a saddle and its ends in our DFT code, with the learned potential PET-MAD choosing the steps, 2 runs (67 atoms): 283 to 571 s each on 16 vCPUs (AMD EPYC).", "rev-vdW-DF2 relaxation of a slab in our DFT code (64 atoms): 17 s on 16 vCPUs (AMD EPYC).", "rev-vdW-DF2 single point on a slab in our DFT code, with a search for lower electronic states, 3 runs (64 to 67 atoms): 14 to 180 s each on 16 vCPUs (AMD EPYC).", "r²SCAN+rVV10 single point on a slab in our DFT code, with a search for lower electronic states, 2 runs (64 to 67 atoms): 59 to 90 s each on 16 vCPUs (AMD EPYC).", "optB88-vdW single point on a slab in our DFT code, with a search for lower electronic states, 2 runs (64 to 67 atoms): 23 to 34 s each on 16 vCPUs (AMD EPYC).", "RPBE single point on a slab in our DFT code, with a search for lower electronic states, 2 runs (64 to 67 atoms): 12 to 29 s each on 16 vCPUs (AMD EPYC).", "searches for saddles and their ends with a learned potential, and not DFT (67 atoms): 26 s on one shared H100.", "rev-vdW-DF2 force constants of an adsorbate by finite differences in our DFT code (67 atoms): 171 s on 16 vCPUs (AMD EPYC)."]}